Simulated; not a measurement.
{"formula": "RhSb3", "space_group": "Im-3", "property": "the paramagnet's gap, local moments and mass enhancement, from its d electrons' repulsion", "method": {"name": "DFT+DMFT, starting from the crystal as relaxed in r²SCAN", "program": "w2dynamics 1.1.5; Quantum ESPRESSO 7.5; TRIQS 4.0.2", "settings": {"double_counting": "fixed", "bands": "pbesol", "kelvin": 600, "anion_u": true}, "run_in": "PBEsol+DMFT at 600 K with a fixed double counting", "by_quantity": ["band gap: PBEsol+DMFT at 600 K with a fixed double counting, paramagnetic"], "in_general": "Dynamical mean-field theory solves open d shells' density–density repulsion by quantum Monte Carlo, without magnetic order, spin–orbit coupling or correlations between atoms. It starts from DFT, with a fixed U lowering anions' p levels. U is from linear response (±0.5 eV), and J 70% of the atom's. Gaps are mostly within 1 eV of measurement (Fe₂O₃'s is nearly doubled), γ within about threefold. Some Mott insulators stay metallic. This calculation starts from PBEsol's bands. In our tests its gaps on r²SCAN's and PBEsol's bands differed by up to about 0.8 eV, either way. On r²SCAN's its γ was lower in 9 of 10 metals, typically by 15%, and so further below measurement in 8. On r²SCAN's bands over a third of the high-spin oxides of Mn, Fe and Co didn't settle, and so got no values. On PBEsol's, the fluoride MnF₂'s gap is 2 to 4 eV too narrow. Quantum ESPRESSO gives the bands and U. TRIQS gives the orbitals and lattice sums, and w2dynamics the Monte Carlo, which TRIQS repeats. Our own scripts run the loop, fit the self-energy, and derive gaps, masses and γ.", "caveats": ["Hund's coupling, the double counting and the use of a U on anions were chosen here to suit measured gaps, masses and heat capacities, perhaps including this crystal's."]}, "notes": ["DFT+DMFT of the paramagnet at 600 K, by w2dynamics and TRIQS on Quantum ESPRESSO's PBEsol bands without spin. The p levels are lowered by a fixed U, from linear response in other compounds: 2 eV on Sb. The d shells have U from linear response and J at 70% of the free atom's: 5.3 and 0.67 eV for Rh. The double counting is fixed at the bands' own d counts, which holds the shells near those, in place of the density's feedback."], "caution": "Some of these results are doubtful; see the notes after them.", "values": {"paramagnet's_state_by_DMFT_(insulator_semimetal_bad_metal_damped_metal_or_Fermi_liquid)": "semimetal", "paramagnet's_gap_by_DMFT_in_eV": 0, "magnetic_ions'_share_of_the_states_at_the_poorer_edge_of_the_gap_by_DMFT_taken_as_0_if_there_is_no_gap_or_a_wide_band_sets_it_in_%": 0, "mass_enhancement_by_DMFT": null, "electronic_heat_capacity_coefficient_γ_by_DMFT_per_formula_unit_in_mJ/(mol_K²)": null, "paramagnet's_largest_lasting_local_moment_along_one_axis_by_DMFT_in_μB": 0, "largest_instantaneous_local_moment_along_one_axis_by_DMFT_in_μB": 1.13}, "structure": {"cell": {"a": 9.312}, "sites": [["Rh", "8c", 0.25, 0.25, 0.25], ["Sb", "24g", 0, 0.1543, 0.3397]], "relaxed_in": "r²SCAN", "starting_structure": "a measured one from the Crystallography Open Database"}, "notes_on_the_results": {"notes": ["The paramagnet has no gap. Within a few kT of the Fermi level it has 0.02 states per eV per atom, against 0.03 in the bands. That is a semimetal, or a gap too narrow to survive at 600 K, so no mass is given. A gap under 0.2 eV counts as none here.", "Rh's d shell holds 8.55 electrons with its share of the bonds (8.47 in the bands), and that number fluctuates by ±0.82. Electrons in each orbital, lowest level first: t₂g 1.87 × 2; t₂g 1.87; eg 1.47 × 2.", "Rh's moment is 1.13 μB at any instant, as a root mean square along one axis, and 0.00 μB of that lasts rather than being screened. Independent electrons with these occupations would have 1.07 μB at any instant. Its d states peak at about −2.6 and +0.8 eV from the Fermi level. Peaks that lie over 1 eV away are rough, and may merge. A broad band may give none, though it holds many states. A lasting moment is the square root of the spin's correlation over an imaginary time of ħ/2kT. In a Fermi liquid it shrinks on cooling, and under about 0.15 μB it can't be told from zero."], "on_the_method": {"caveats": ["The paramagnet has no gap. Within a few kT of the Fermi level it has 0.02 states per eV per atom, against 0.03 in the bands. That is a semimetal, or a gap too narrow to survive at 600 K, so no mass is given."]}}, "run_times": {"this_calculation": ["Quantum ESPRESSO, DFPT@PBEsol linear-response Hubbard U with its ground state (16 atoms, 1 perturbed atom, coarse k- and q-meshes): 2.6 min on 16 vCPUs (Intel Xeon)."]}}